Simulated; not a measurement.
{"formula": "C12H9Cl2CuN3S", "space_group": "Cc", "property": "effective masses", "method": {"name": "r²SCAN+rVV10 without spin–orbit coupling or phonons, as the bare bands' conductivity masses, averaged over each edge's carriers at 300 K", "program": "The DFT code and BoltzTraP2 26.3.1"}, "notes": ["A carrier's mass is the harmonic mean over directions.", "The distance to the next band is the least at one k-point, among the states within 0.1 eV of the edge.", "A density-of-states mass is that of one band with both spins which would hold as many carriers.", "The moments are held in their order, which a real crystal may have lost at 300 K. Another order, even of nearly the same energy, can halve or double a heavy mass.", "Coordinates of k are in the reciprocal axes of the conventional cell.", "The remaining notes are on the crystal's structure and ground state.", "r²SCAN binds monovalent Cu in halides too weakly against divalent Cu and the metal, by 0.3 to 0.5 eV for each Cu atom in our tests against measurement. So it makes the real CuCl, CuBr and CuI unstable, and halides with less Cu too stable.", "Without a U, the gap in r²SCAN+rVV10 of a compound with moments on an open d shell can be several times too narrow.", "r²SCAN+rVV10 can choose the wrong magnetic order, or give one to a crystal that really has none."], "caution": "Some of these results are doubtful; see the notes after them.", "values": {"electron_mass_mₑ": 9.5, "electron_masses_by_direction_mₑ": {"at 12° from [10−1]": 7.2, "along b": 8.8, "at 5° from [101]": 16}, "electron_density_of_states_mass_mₑ": 3.3, "effective_density_of_conduction_states_at_300_K_per_cm3": 1.5e+20, "conduction_bottom_at": "zone-boundary point k = (0, 1, 0)", "distance_to_the_next_conduction_band_of_its_spin_eV": 0.01, "distance_to_the_conduction_bottom_of_the_other_spin_eV": 0.96, "hole_mass_mₑ": 4.4, "hole_masses_by_direction_mₑ": {"at 10° from c": 2.4, "at 10° from the normal to the bc plane": 4.6, "along b": 28}, "hole_density_of_states_mass_mₑ": 4.2, "effective_density_of_valence_states_at_300_K_per_cm3": 2.2e+20, "valence_top_at": "zone-boundary point k = (0.5, 0.5, 0)", "distance_to_the_next_valence_band_of_its_spin_eV": 0.19, "distance_to_the_valence_top_of_the_other_spin_eV": 0.02}, "structure": {"cell": {"a": 8.982, "b": 22.102, "c": 6.896, "beta": 116.38}, "sites": [["Cu", "4a", -0.0004, 0.0826, -0.0081], ["C", "4a", 0.0203, 0.4204, 0.7678], ["C", "4a", 0.0708, 0.3611, 0.7638], ["C", "4a", 0.1019, 0.1721, 0.5186], ["C", "4a", 0.1574, 0.1142, 0.596], ["C", "4a", 0.2159, 0.2169, 0.535], ["C", "4a", 0.2808, 0.0076, 0.183], ["C", "4a", 0.2865, 0.1694, 0.1168], ["C", "4a", 0.3262, 0.1003, 0.6781], ["C", "4a", 0.352, 0.0683, 0.1942], ["C", "4a", 0.3837, 0.2029, 0.619], ["C", "4a", 0.4394, 0.1444, 0.6876], ["C", "4a", 0.4531, 0.1844, 0.1888], ["N", "4a", 0.1191, 0.0053, 0.1059], ["N", "4a", 0.2371, 0.1128, 0.1191], ["N", "4a", 0.3821, 0.0411, 0.745], ["H", "4a", 0.0701, 0.3669, 0.2493], ["H", "4a", 0.1124, 0.4562, 0.8253], ["H", "4a", 0.1744, 0.2624, 0.479], ["H", "4a", 0.2015, 0.3516, 0.8187], ["H", "4a", 0.1889, 0.2031, 0.0536], ["H", "4a", 0.471, 0.2375, 0.6253], ["H", "4a", 0.4868, 0.2313, 0.1861], ["H", "4a", 0.4704, 0.3178, 0.951], ["H", "4a", 0.5082, 0.0354, 0.8144], ["S", "4a", 0.0169, 0.0598, 0.605], ["Cl", "4a", 0.2767, 0.4506, 0.5305], ["Cl", "4a", 0.3778, 0.3327, 0.3175]], "relaxed_in": "r²SCAN+rVV10", "starting_structure": "a measured one from the Crystallography Open Database"}, "ground_state": {"method": "r²SCAN+rVV10", "program": "dft", "energy_above_hull_meV_per_atom": 274, "magnetic_order": "ferromagnetic", "kind_of_order_is_decided_in_this_method": false}, "notes_on_the_results": {"notes": ["The gap of these bands, 0.58 eV, is well under HSE06's, 1.87, but HSE06 can overstate the gaps of such compounds, so either may be the nearer.", "The remaining notes are on the crystal's structure and ground state.", "The magnetic order is undecided, since the lowest states are too close to rank with confidence."], "on_the_method": {"known_error": "We have no test on magnets or on bands as narrow as its electrons' and holes', whose masses depend strongly on the functional, and whose real carriers often hop as small polarons."}}, "run_times": {"this_property": ["r²SCAN+rVV10 single point with band energies, 5 runs (56 atoms, 80 k-points, spin-polarised): from 57 s (bands at 12 k-points) to 4.6 min (bands at 320 k-points) on 16 vCPUs (AMD EPYC), summing to 14 min.", "BoltzTraP2, band interpolation and Boltzmann transport (56 atoms, 6 bands, 205 irreducible k-points): 3 s on 4 vCPUs (AMD EPYC).", "Together these used 3.8 vCPU-hours."]}}